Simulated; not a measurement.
{"material": "A free film of β (C2/m) Ga2O3 with (100) faces, 6 layers of cations thick, in a 2×1 cell, at its crystal's own lattice, with 4 × (H2O taken up) on each face of the cell", "series": ["A free film of β (C2/m) Ga2O3 with (100) faces, 6 layers of cations thick, in a 2×1 cell, at its crystal's own lattice, with n × (H2O taken up) on each face of the cell. What changes is the number n.", "A free film of β (C2/m) Ga2O3 with (100) faces, 6 layers of cations thick, in a 2×1 cell, at its crystal's own lattice, with both faces ended alike. What changes is the ending."], "method": "Plane-wave PAW DFT in VASP 6.6.1, with static nuclei and a 600 eV cutoff, on a neutral periodic film of Ga24O44H16 with 14 Å of vacuum and a dipole correction. It was cut from the crystal's r²SCAN+rVV10 structure (indexed on a cell of 12.246, 3.042 and 5.813 Å at 90.0°, 103.8° and 90.0°), with a face of 6.084 × 5.813 Å at 90.0°. Energies are on a 3×3 k-mesh. Levels are on a 3×4 one with Γ, which can miss a band's edge, and so are HSE06's energies, as differences from r²SCAN+rVV10's. One-shot HSE06 is HSE06's energy and levels on r²SCAN+rVV10's orbitals, without self-consistency. There is no vibrational energy, substrate or electrode. The learned potential PET-MAD, with an electrostatic term of ours, relaxed 1024 arrangements of a face on 2 cuts of the crystal, with the inside held, and then 64 whole films. With its steps, r²SCAN+rVV10 relaxed 7 structures, and this is the lowest that keeps the phase. The others ended +0.05, +0.65, +0.66, +0.68, +0.69 and +0.72 eV from it. No larger cell was searched, and no other phase unless the film fell into it. Its cations were cut only as they can be in the face's smallest cell. Every atom was free, with no symmetry. The other functionals' values are single points on that structure and on its crystal's. By our own marks, a film keeps its phase if at most a twentieth of its middle layers' bonds break, as few are new, and as vectors they lie within 0.35 Å of the crystal's on average. A bond that moves by over 1.2 Å counts as broken.", "known_errors": ["r²SCAN+rVV10's adsorption energies of water, with no vibrations, against 10 heats measured on oxides' powders: 39% off on average (our mark is 25%), and 10 are too large in size; the changes between them are 59% off (mark 50%), and 26 of 33 go the right way. This missed our marks.", "r²SCAN+rVV10's adsorption energies of water and ammonia, with no vibrations, against 6 from thermal desorption off single faces of TiO2 and MgO: 24% off on average (our mark is 25%), and 5 are too large in size; the changes between them are 40% off (mark 50%), and 6 of 6 go the right way. This met our marks.", "r²SCAN+rVV10's surface energies with water, against 7 measured on powders: 62% off on average (our mark is 25%), and 0 are too large in size; the changes between them are 92% off (mark 50%), and 13 of 17 go the right way. This missed our marks.", "The crystals' ionisation energies in HSE06, one-shot or self-consistent, against 9 from photoemission on oxides and GaN: 7% off on average (our mark is 10%), and 3 are too large in size; the changes between them are 71% off (mark 50%), and 24 of 27 go the right way. This missed our marks.", "A search with twice the effort, from another seed, found a lower form, by over 0.02 J/m², in 3 of 34 films with an ending or moved ions that keep their phase. The largest gain was 0.09 J/m², or 8% of their mean surface energy.", "The records give the forms so found, but a film with no such start may have missed as much.", "With hydrogen on the faces, the levels depend on which of several nearly tied arrangements is lowest. In 33 of our first 94 watered films with several forms, those within 0.1 eV of each other differed by over 0.5 eV in the vacuum's step, and by up to 1.9 eV, or 30% of an ionisation energy.", "In PBEsol, Quantum ESPRESSO's energies for each area differ from VASP's by 1.1% on average, in 82 of our bare films.", "On average over the 11 of our bare Ga2O3 films that had both, one-shot HSE06 differs from self-consistent HSE06 by 0.3% in the energy for each area, +0.09 eV (+1.2%) in the ionisation energy and +0.02 eV (+0.5%) in the gap."], "doubts": ["Some of these results are doubtful; see the notes after them."], "thickness_at_the_crystal's_density_nm": 1.78, "r²SCAN+rVV10_phase": "Of the 52 bonds that its middle has as cut, it has broken 0, and it has made 0 new. As vectors they lie 0.00 Å from the crystal's. The coordination there is 4.9. So it keeps its phase.", "energies": {"about": "The film's energy over that of its crystal and the gases, for the area of its two faces, so it's their mean. The cell takes up 8 H2O, as free molecules at 0 K.", "surface_energy_J_per_m2": {"r²SCAN+rVV10": -0.815, "r²SCAN": -0.795, "PBEsol": -0.981, "LDA": -1.456, "one-shot HSE06": -0.647}, "the_compound's_usual_phase": "β (C2/m)", "the_film's_energy_over_that_phase's_crystal_and_the_gases_meV_per_cation": {"r²SCAN+rVV10": -149.9, "r²SCAN": -146.2, "PBEsol": -180.5, "LDA": -267.8, "one-shot HSE06": -119.0}, "coverage": "11.31 × (H2O taken up) per nm²", "energy_of_the_change_from_the_bare_film_eV": {"for": "each (H2O taken up)", "r²SCAN+rVV10": -0.94, "r²SCAN": -0.81, "PBEsol": -0.867, "LDA": -1.23, "one-shot HSE06": -0.654, "methods_agree_on_the_sign": "yes"}}, "r²SCAN+rVV10_stress": {"about": "The film's stress beyond its crystal's, as the mean of its two faces. It's positive where a face would shrink, and x is along the cell's first axis.", "surface_stress_N_per_m": {"xx": 0.75, "yy": -0.23, "xy": 0.0}}, "levels_eV": {"the_top's_vacuum_over_the_bottom's": {"r²SCAN+rVV10": 0.0, "r²SCAN": 0.0, "PBEsol": 0.0, "LDA": 0.0}, "about_the_edges": "Against the vacuum beside each face. The film's own edges are its last filled and first empty levels, wherever in the film they lie. The crystal's edges are those of the bulk, placed by the mean potential at the middle layers' cations, so they leave out surface states and confinement.", "the_film's_own_edges": {"r²SCAN+rVV10": {"top": {"ionisation_energy": 7.09, "electron_affinity": 3.86}, "bottom": {"ionisation_energy": 7.1, "electron_affinity": 3.86}, "gap": 3.23}, "one-shot HSE06": {"top": {"ionisation_energy": 7.93, "electron_affinity": 3.53}, "bottom": {"ionisation_energy": 7.94, "electron_affinity": 3.54}, "gap": 4.4}}, "the_crystal's_edges": {"r²SCAN+rVV10": {"top": {"ionisation_energy": 7.04, "electron_affinity": 4.1}, "bottom": {"ionisation_energy": 7.05, "electron_affinity": 4.11}, "gap": 2.94}, "one-shot HSE06": {"top": {"ionisation_energy": 7.89, "electron_affinity": 3.77}, "bottom": {"ionisation_energy": 7.89, "electron_affinity": 3.78}, "gap": 4.12}}, "change_in_the_crystal's_ionisation_energy_from_the_bare_film_as_the_faces'_mean": {"r²SCAN+rVV10": -0.28, "one-shot HSE06": -0.29, "methods_agree_on_the_sign": "yes"}}, "r²SCAN+rVV10_structure": {"about": "Coordinations are Hoppe's effective ones, with their weighted bond lengths. An anion's charge is Bader's, with its hydrogens'. A face's anions are those down to 1.2 Å under its outer layer of cations.", "space_group_within_0.05_A": "P2_1", "its_cut_leaves_two_like_faces": true, "the_crystal": {"coordination": 4.9, "bond_A": 1.931, "bader_charge_e": 1.95, "anions": ["8 O on 3 cations at 1.89 Å, -1.30 e", "4 O on 4 cations at 2.01 Å, -1.31 e"]}, "layers_of_cations_from_the_top": {"coordination": [4.9, 4.9, 4.9, 4.9, 4.9, 4.9], "bond_A": [1.936, 1.929, 1.93, 1.93, 1.929, 1.936], "bader_charge_e": [1.95, 1.95, 1.96, 1.96, 1.95, 1.95]}, "spacings_between_them_A": [2.986, 2.968, 2.972, 2.968, 2.987], "their_changes_from_the_crystal's_percent": [0.4, -0.1, -0.1, -0.1, 0.4], "each_face's_anions_and_any_foreign_ones_inside": {"top": ["2 O on 2 cations at 1.84 Å, -1.30 e", "2 O on 3 cations at 1.91 Å, -1.30 e", "2 O on 4 cations at 2.00 Å, -1.31 e", "2 OH2 on 0 cations, +0.00 e", "2 OH2 on 1 cation at 1.99 Å, +0.01 e"], "bottom": ["2 O on 2 cations at 1.84 Å, -1.30 e", "2 O on 3 cations at 1.91 Å, -1.30 e", "2 O on 4 cations at 2.01 Å, -1.31 e", "2 OH2 on 0 cations, +0.00 e", "2 OH2 on 1 cation at 1.99 Å, +0.01 e"]}, "cell_A": [[6.084, 0.0, 0.0], [0.0, 5.813, 0.0], [0.0, 0.0, 36.4]], "fractional_positions": {"H": "0.2626 0.2447 0.8082; 0.7625 0.2446 0.8082; 0.4326 0.3665 0.7819; 0.9326 0.3665 0.7819; 0.4558 0.0499 0.7661; 0.9558 0.0499 0.7661; 0.5052 0.7865 0.7514; 0.0052 0.7865 0.7514; 0.7555 0.4553 0.2485; 0.2555 0.4553 0.2485; 0.7053 0.1920 0.2338; 0.2053 0.1920 0.2338; 0.1814 0.8753 0.2180; 0.6814 0.8753 0.2180; 0.0107 0.9974 0.1918; 0.5108 0.9974 0.1918", "O": "0.4126 0.2377 0.7995; 0.9125 0.2377 0.7994; 0.5283 0.9557 0.7467; 0.0283 0.9557 0.7467; 0.9974 0.5182 0.7441; 0.4974 0.5182 0.7441; 0.7523 0.2149 0.6923; 0.2523 0.2149 0.6923; 0.7509 0.7686 0.6880; 0.2509 0.7686 0.6880; 0.0012 0.9721 0.6381; 0.5012 0.9721 0.6381; 0.5013 0.5208 0.6357; 0.0013 0.5208 0.6357; 0.7511 0.2379 0.5826; 0.2511 0.2379 0.5826; 0.7512 0.7528 0.5805; 0.2512 0.7528 0.5805; 0.5012 0.4694 0.5274; 0.0012 0.4694 0.5274; 0.5013 0.0199 0.5251; 0.0013 0.0199 0.5251; 0.7514 0.2219 0.4748; 0.2514 0.2219 0.4748; 0.7513 0.7724 0.4725; 0.2513 0.7724 0.4725; 0.5014 0.4889 0.4194; 0.0014 0.4889 0.4194; 0.5013 0.0038 0.4173; 0.0013 0.0038 0.4173; 0.2516 0.7210 0.3643; 0.7516 0.7210 0.3643; 0.2515 0.2697 0.3618; 0.7515 0.2697 0.3618; 0.0013 0.4732 0.3119; 0.5013 0.4732 0.3119; 0.0027 0.0268 0.3076; 0.5027 0.0268 0.3076; 0.2477 0.7234 0.2558; 0.7477 0.7234 0.2558; 0.7786 0.2860 0.2532; 0.2786 0.2859 0.2532; 0.1609 0.0043 0.2005; 0.6609 0.0043 0.2005", "Ga": "0.7476 0.4945 0.7158; 0.2476 0.4945 0.7158; 0.0016 0.0080 0.6929; 0.5016 0.0080 0.6929; 0.7512 0.7296 0.6336; 0.2512 0.7296 0.6336; 0.0011 0.2451 0.6111; 0.5011 0.2451 0.6111; 0.5012 0.7456 0.5520; 0.0012 0.7456 0.5520; 0.7512 0.2608 0.5296; 0.2512 0.2608 0.5296; 0.5013 0.9810 0.4703; 0.0013 0.9810 0.4703; 0.7514 0.4961 0.4480; 0.2514 0.4961 0.4480; 0.2512 0.9968 0.3889; 0.7512 0.9968 0.3889; 0.5016 0.5124 0.3663; 0.0016 0.5124 0.3663; 0.7520 0.2337 0.3070; 0.2520 0.2337 0.3070; 0.4979 0.7472 0.2841; 0.9979 0.7472 0.2841"}}, "notes_on_the_results": {"doubts": ["The bare film that its change counts from lies on another cut of the crystal, so that change includes rearranging the film from one cut to the other.", "Some of its molecules are on no cation, and can turn at little cost, so its levels and the vacuum's step are those of just one of many nearly tied arrangements."]}, "run_times": ["a search of the faces with the learned potential PET-MAD, 6 runs (30 to 84 atoms): 122 to 583 s each on 16 vCPUs (AMD EPYC, Intel Xeon).", "relaxations with the learned potential PET-MAD, 2 runs (30 to 84 atoms): 34 to 53 s each on 8 vCPUs (AMD EPYC, Intel Xeon).", "a film's PBEsol single point in Quantum ESPRESSO (30 atoms): 456 s on 16 vCPUs (AMD EPYC).", "a crystal's PBEsol single point in Quantum ESPRESSO (10 atoms): 83 s on 8 vCPUs (AMD EPYC)."]}